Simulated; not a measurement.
{"formula": "ThRhH4", "space_group": "P2_1/m", "property": "band gap", "method": {"name": "HSE06, without phonons or spin–orbit coupling, but for the values that name the coupling", "program": "dft", "known_error": "In our tests HSE06 closed several narrow gaps, of up to 0.3 eV, and an optical one of 0.75 eV. A zero can also be false where the real crystal has a lower symmetry."}, "structure": {"cell": {"a": 4.165, "b": 4.84, "c": 6.265, "beta": 105.74}, "sites": [["Th", "2e", 0.3555, 0.25, 0.7312], ["Rh", "2e", 0.1812, 0.25, 0.1937], ["H", "2a", 0, 0, 0], ["H", "2e", 0.586, 0.25, 0.1697], ["H", "4f", 0.1898, 0.5173, 0.3892]], "relaxed_in": "r²SCAN", "starting_structure": "a calculated one from the Alexandria database"}, "values": {"band_gap_eV": 0.0, "band_gap_with_spin_orbit_eV": 0.0}, "ground_state": {"method": "r²SCAN", "program": "dft", "energy_above_hull_meV_per_atom": 0, "band_gap_eV": 0.0, "band_gap_with_spin_orbit_eV": 0.0, "magnetic_order": "none"}, "notes_on_the_results": {"notes": ["When HSE06 is made self-consistent with spin–orbit coupling, there is still no gap."]}, "run_times": {"this_property": ["HSE06 single point with band energies (12 atoms, 140 k-points, bands at 9 k-points): 30 s on 16 vCPUs (Intel Xeon).", "HSE06 single point (12 atoms, 140 k-points): 16 s on 16 vCPUs (Intel Xeon).", "r²SCAN+SOC single point with band energies (12 atoms, 224 k-points, with a search for the band edges over many further k-points): 18 s on 16 vCPUs (Intel Xeon).", "HSE06+SOC single point with band energies (12 atoms, 140 k-points, bands at 4 k-points): 3.4 min on 16 vCPUs (Intel Xeon).", "Together these used 71 vCPU-minutes."]}}